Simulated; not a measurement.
{"material": "amorphous SiO₂/largely crystalline HfO₂ with an oxide layer of 75% Sn and 25% Lu", "family": "dipole layers between amorphous silica and largely crystalline hafnia", "design": {"dopant": "Lu", "codopant": "Sn", "share": 75}, "added_cations_1e14_per_cm2": {"Lu": 1.81, "Sn": 5.44}, "method": "Learned potentials made this structure. NEP89 quenched the two films, and PET-MAD relaxed them, and then, with every mass set to 25 u, melted the middle of the stack at 5000 K, held it at 3200 K for 4.5 ps, cooled it to 1400 K in 9 ps and then to 100 K, and relaxed it. r²SCAN at 500 eV (PAW, Γ point, dipole correction) then relaxed it for up to 12 steps, towards 0.12 eV/Å. Atoms tagged 0 stayed where the potentials put them, and those tagged 2 moved as one body. The undoped stacks' and crystalline oxides' values were calculated beforehand in the DFT code, with the same PAW files. A threshold shift is the vacuum step of a blank, which is the same stack with a layer of HfO₂, less this stack's.", "check_against_measurements": "This method missed its check: for six elements, differences between mean shifts were 0.32 V off, where 0.25 was allowed and predicting no change gives 0.44. That supports a large change's direction, and not its size. The other quantities are unchecked. No measured shift was compared for Lu. No measured shift was compared for Sn.", "limits": "There is no silicon channel, gate metal or fixed charge, and the layer was put at the interface by hand. The potentials have no explicit long-range electrostatics. PET-MAD's energies favour large dipoles more than r²SCAN's do, so it probably exaggerates differences between layers. The slab's free faces can set its gap. The melt's height is fixed by an assumed volume for each oxide, which the added thickness mostly repeats.", "note": "This is one small glass. Its step scatters from glass to glass by 0.6 to 1.2 V, depending on the layer, so only the mean of many is a prediction. A state's shares are as the DFT code divides it among the atoms, and another division would give other shares.", "zero_of_the_shifts": "The blank only adds HfO₂ to HfO₂, which should shift nothing, yet its vacuum step lies 0.26 ± 0.05 V from that of the stack with no layer, for an unknown cause. So the zero of these shifts is unsure by about that much, and those from the blank were mostly more negative than the measured ones. This layer's mean shift is negative from the blank and positive from the stack with no layer, so the calculation doesn't show which way it moves a threshold.", "threshold_shift_of_all_cells_V": {"mean": -0.09, "standard_error": 0.071, "cells": 122, "mean_from_the_stack_with_no_layer": 0.162}, "r2SCAN": {"vacuum_step_hafnia_less_silica_eV": -1.498, "slab_gap_eV": 3.305, "highest_filled_state_shares": {"Si": 0.01, "O": 0.95, "Hf": 0.04, "Sn": 0.0, "Lu": 0.0}, "lowest_empty_state_shares": {"Si": 0.01, "O": 0.6, "Hf": 0.13, "Sn": 0.26, "Lu": 0.01}, "threshold_shift_V": -0.285, "largest_force_left_eV_per_angstrom": 0.094, "dopants": {"Lu": {"effective_coordination_number": 5.27, "oxygen_bond_angstrom": 2.219, "share_of_its_oxygens_on_Si": 0.45, "share_of_its_oxygens_on_Hf": 0.91}, "Sn": {"effective_coordination_number": 5.35, "oxygen_bond_angstrom": 2.052, "share_of_its_oxygens_on_Si": 0.15, "share_of_its_oxygens_on_Hf": 0.88}}, "Si_O_Si_bridges": 42, "oxygens_on_one_Si": 12, "O_O_bonds": 0}, "structure_from_the_learned_potentials": {"cell_angstrom": [10.5, 10.5, 30.0], "elements": "Si Si Si O O Si O Si O O O O O Si O Si O Si O O O Si O O Si O O O O O Si Si Si O Si Si O Si O O O O Si O Si O O O O O Si Si O O O Si Si O O O Si O O Si O O O O O O O O O O Hf O Hf Hf Hf O O Hf O O O O O O Hf Hf O Hf Hf O O Hf Hf O O Hf Hf Hf O O O Hf O Hf O Hf Hf O O O O O Hf O O Hf O O O O O O O O O O Hf O O O O O Hf O O Hf O O O Hf Sn Sn O O O Sn O O Sn O O O O O O O Sn Lu O O O Lu Sn", "tags": "01111111100001010101110111110010001100111110011111000000000100001001011121112222112112211221212212122121211122121112112211112121121122212122222111111111111111111111111", "positions_angstrom": [[6.223, 4.49, 6.862], [6.119, 4.166, 9.961], [8.51, 2.536, 10.927], [3.016, 2.412, 12.075], [8.675, 7.664, 13.295], [1.276, 5.888, 10.893], [0.882, 5.173, 9.502], [10.12, 7.612, 12.569], [10.493, 6.178, 11.904], [4.187, 0.811, 6.212], [7.568, 8.087, 6.314], [6.368, 3.982, 8.39], [7.666, 4.291, 6.115], [4.652, 6.439, 12.552], [9.73, 7.758, 7.795], [2.706, 0.808, 12.362], [4.166, 2.169, 8.406], [9.212, 8.415, 16.894], [9.373, 4.705, 8.049], [9.439, 8.782, 18.501], [1.65, 0.731, 13.631], [2.18, 7.444, 14.218], [4.89, 8.663, 6.667], [0.735, 8.027, 13.711], [7.123, 8.02, 12.856], [6.731, 5.637, 10.209], [7.201, 7.973, 11.23], [7.19, 0.106, 11.139], [3.679, 10.112, 8.505], [10.27, 10.38, 7.522], [7.538, 0.215, 9.584], [9.988, 9.17, 8.536], [6.169, 7.696, 7.123], [6.127, 0.39, 8.687], [6.249, 7.166, 10.216], [3.594, 3.904, 11.696], [9.416, 6.224, 5.765], [9.2, 7.764, 6.26], [9.73, 3.506, 10.46], [2.282, 4.833, 11.563], [3.279, 7.1, 13.094], [10.367, 8.824, 11.507], [1.321, 8.903, 10.713], [8.571, 9.499, 9.213], [10.389, 3.931, 9.061], [4.802, 7.038, 11.007], [8.51, 1.53, 9.626], [7.014, 3.196, 10.887], [1.939, 7.388, 10.769], [6.622, 9.413, 13.459], [9.216, 4.729, 6.419], [3.746, 9.859, 6.885], [6.428, 7.874, 8.746], [5.076, 3.48, 6.257], [2.205, 9.547, 6.345], [0.645, 10.102, 6.189], [0.906, 2.618, 6.52], [0.977, 9.071, 9.156], [0.717, 1.18, 5.717], [4.561, 3.917, 10.378], [3.995, 2.358, 6.786], [5.842, 6.102, 6.824], [2.51, 2.918, 6.394], [4.596, 0.791, 9.168], [4.53, 0.785, 10.787], [0.59, 2.769, 8.14], [10.373, 3.712, 5.843], [2.134, 10.195, 11.282], [10.183, 8.895, 5.494], [6.03, 6.88, 13.317], [3.946, 0.136, 13.251], [6.148, 1.894, 13.628], [9.812, 4.656, 22.684], [3.785, 6.533, 18.68], [6.366, 1.8, 20.344], [4.954, 6.529, 16.19], [1.064, 0.521, 22.977], [6.312, 8.429, 24.074], [2.808, 3.183, 24.076], [6.312, 9.903, 22.685], [5.457, 4.062, 17.305], [8.015, 4.763, 19.242], [6.312, 1.931, 22.491], [0.787, 3.017, 20.288], [2.692, 0.5, 18.843], [4.56, 1.886, 24.449], [1.062, 1.891, 24.449], [4.533, 1.078, 20.866], [6.212, 7.662, 20.198], [9.812, 3.185, 24.076], [2.814, 9.906, 22.69], [6.707, 5.626, 16.344], [6.309, 3.181, 24.076], [7.258, 4.603, 14.738], [1.062, 7.139, 24.45], [9.815, 8.434, 24.078], [3.106, 0.228, 15.269], [2.812, 1.933, 22.491], [9.829, 5.846, 18.908], [4.562, 0.519, 22.976], [4.56, 5.768, 22.969], [9.848, 1.539, 20.317], [6.315, 7.179, 22.487], [4.284, 8.733, 20.387], [8.058, 1.886, 24.447], [3.118, 7.004, 16.765], [7.997, 8.363, 20.624], [9.236, 2.451, 17.225], [8.063, 7.136, 24.443], [1.061, 5.772, 22.973], [0.982, 9.633, 18.124], [1.058, 4.333, 24.503], [8.35, 4.454, 17.204], [1.337, 5.919, 20.725], [8.353, 7.057, 16.535], [4.561, 4.327, 24.497], [7.764, 2.755, 14.241], [6.13, 8.924, 18.691], [9.818, 1.935, 22.492], [2.813, 8.432, 24.076], [0.287, 3.664, 17.496], [4.637, 6.016, 20.865], [1.052, 0.59, 20.886], [8.03, 0.768, 20.854], [8.06, 4.329, 24.498], [1.72, 5.785, 17.681], [9.814, 9.906, 22.689], [6.239, 3.75, 20.02], [8.245, 5.843, 20.876], [6.311, 4.653, 22.684], [9.68, 7.468, 20.269], [4.668, 10.466, 16.563], [4.564, 7.134, 24.443], [2.811, 7.183, 22.489], [9.823, 7.185, 22.49], [8.525, 2.776, 19.264], [8.061, 5.768, 22.972], [3.132, 3.641, 19.411], [2.809, 4.655, 22.687], [8.062, 0.518, 22.976], [4.564, 9.576, 24.501], [8.061, 9.578, 24.502], [1.064, 9.581, 24.506], [2.642, 1.809, 20.35], [1.205, 4.582, 19.151], [5.779, 0.401, 12.425], [5.569, 1.31, 18.566], [3.707, 2.114, 15.602], [6.525, 6.078, 18.71], [5.342, 2.043, 16.682], [1.862, 6.203, 15.214], [0.327, 7.969, 16.743], [4.768, 4.841, 19.12], [10.191, 0.927, 18.386], [2.905, 8.54, 15.177], [2.84, 8.719, 17.833], [7.28, 2.079, 16.217], [1.089, 8.408, 19.899], [8.996, 9.691, 15.96], [8.748, 2.212, 12.5], [2.831, 7.355, 20.37], [10.385, 5.752, 16.633], [1.321, 0.104, 16.256], [9.574, 2.13, 15.231], [4.519, 4.811, 12.72], [10.352, 0.232, 14.738], [4.439, 9.907, 18.53]]}, "structure_after_r2SCAN": {"cell_angstrom": [10.5, 10.5, 30.0], "elements": "Si Si Si O O Si O Si O O O O O Si O Si O Si O O O Si O O Si O O O O O Si Si Si O Si Si O Si O O O O Si O Si O O O O O Si Si O O O Si Si O O O Si O O Si O O O O O O O O O O Hf O Hf Hf Hf O O Hf O O O O O O Hf Hf O Hf Hf O O Hf Hf O O Hf Hf Hf O O O Hf O Hf O Hf Hf O O O O O Hf O O Hf O O O O O O O O O O Hf O O O O O Hf O O Hf O O O Hf Sn Sn O O O Sn O O Sn O O O O O O O Sn Lu O O O Lu Sn", "tags": "01111111100001010101110111110010001100111110011111000000000100001001011121112222112112211221212212122121211122121112112211112121121122212122222111111111111111111111111", "positions_angstrom": [[6.223, 4.49, 6.862], [6.176, 4.161, 9.963], [8.539, 2.497, 10.876], [3.131, 2.399, 12.106], [8.791, 7.624, 13.292], [1.351, 5.864, 10.869], [0.901, 5.157, 9.496], [10.242, 7.588, 12.589], [10.61, 6.156, 11.93], [4.187, 0.811, 6.212], [7.568, 8.087, 6.314], [6.368, 3.982, 8.39], [7.666, 4.291, 6.115], [4.759, 6.428, 12.516], [9.73, 7.758, 7.795], [2.884, 0.76, 12.292], [4.166, 2.169, 8.406], [9.501, 8.209, 16.878], [9.373, 4.705, 8.049], [9.755, 8.567, 18.48], [1.855, 0.646, 13.596], [2.331, 7.383, 14.193], [4.89, 8.663, 6.667], [0.872, 8.007, 13.733], [7.245, 7.98, 12.828], [6.833, 5.614, 10.206], [7.33, 7.941, 11.204], [7.261, 0.114, 11.101], [3.679, 10.112, 8.505], [10.27, 10.38, 7.522], [7.553, 0.228, 9.535], [9.988, 9.17, 8.536], [6.169, 7.696, 7.123], [6.127, 0.39, 8.687], [6.351, 7.144, 10.202], [3.669, 3.896, 11.702], [9.416, 6.224, 5.765], [9.2, 7.764, 6.26], [9.739, 3.503, 10.456], [2.344, 4.798, 11.538], [3.376, 7.11, 13.003], [10.474, 8.809, 11.541], [1.398, 8.883, 10.688], [8.571, 9.499, 9.213], [10.389, 3.931, 9.061], [4.906, 7.028, 10.981], [8.516, 1.546, 9.538], [7.044, 3.157, 10.88], [2.003, 7.362, 10.708], [6.77, 9.38, 13.427], [9.216, 4.729, 6.419], [3.746, 9.859, 6.885], [6.428, 7.874, 8.746], [5.076, 3.48, 6.257], [2.205, 9.547, 6.345], [0.645, 10.102, 6.189], [0.906, 2.618, 6.52], [0.977, 9.071, 9.156], [0.717, 1.18, 5.717], [4.619, 3.93, 10.377], [3.995, 2.358, 6.786], [5.842, 6.102, 6.824], [2.51, 2.918, 6.394], [4.596, 0.791, 9.168], [4.554, 0.772, 10.799], [0.59, 2.769, 8.14], [10.373, 3.712, 5.843], [2.231, 10.161, 11.239], [10.183, 8.895, 5.494], [6.146, 6.846, 13.277], [4.103, 0.045, 13.194], [6.299, 1.805, 13.698], [10.172, 4.415, 22.587], [4.1, 6.303, 18.589], [6.719, 1.572, 20.244], [5.245, 6.335, 16.102], [1.423, 0.28, 22.88], [6.672, 8.188, 23.977], [3.168, 2.942, 23.979], [6.672, 9.662, 22.588], [5.764, 3.857, 17.227], [8.348, 4.527, 19.141], [6.672, 1.69, 22.394], [1.136, 2.786, 20.179], [3.022, 0.288, 18.737], [4.92, 1.645, 24.352], [1.422, 1.65, 24.352], [4.887, 0.842, 20.771], [6.524, 7.426, 20.101], [10.172, 2.944, 23.98], [3.173, 9.665, 22.594], [6.996, 5.446, 16.292], [6.669, 2.94, 23.979], [7.536, 4.45, 14.674], [1.422, 6.898, 24.353], [10.175, 8.193, 23.981], [3.327, 0.102, 15.212], [3.172, 1.692, 22.394], [10.171, 5.612, 18.808], [4.922, 0.278, 22.879], [4.92, 5.526, 22.873], [10.193, 1.314, 20.232], [6.675, 6.938, 22.39], [4.613, 8.51, 20.295], [8.418, 1.645, 24.35], [3.419, 6.796, 16.681], [8.311, 8.08, 20.546], [9.546, 2.218, 17.146], [8.423, 6.895, 24.346], [1.421, 5.531, 22.876], [1.296, 9.433, 18.06], [1.418, 4.092, 24.406], [8.665, 4.222, 17.115], [1.686, 5.676, 20.626], [8.67, 6.839, 16.493], [4.92, 4.086, 24.4], [7.998, 2.597, 14.222], [6.447, 8.688, 18.586], [10.178, 1.694, 22.396], [3.173, 8.19, 23.979], [0.584, 3.432, 17.409], [4.988, 5.79, 20.769], [1.405, 0.366, 20.785], [8.38, 0.531, 20.765], [8.42, 4.088, 24.402], [2.051, 5.53, 17.556], [10.174, 9.665, 22.592], [6.558, 3.515, 19.926], [8.623, 5.567, 20.786], [6.671, 4.412, 22.587], [10.012, 7.218, 20.189], [4.94, 10.272, 16.448], [4.923, 6.893, 24.346], [3.171, 6.942, 22.392], [10.183, 6.944, 22.393], [8.84, 2.544, 19.198], [8.421, 5.527, 22.875], [3.468, 3.414, 19.326], [3.169, 4.414, 22.591], [8.422, 0.276, 22.879], [4.924, 9.335, 24.404], [8.421, 9.337, 24.405], [1.424, 9.34, 24.409], [2.997, 1.581, 20.257], [1.541, 4.353, 19.043], [5.914, 0.38, 12.421], [5.886, 1.081, 18.474], [3.916, 1.961, 15.65], [6.86, 5.851, 18.623], [5.622, 1.838, 16.604], [2.064, 6.08, 15.112], [0.617, 7.771, 16.704], [5.093, 4.614, 19.033], [10.508, 0.702, 18.312], [3.129, 8.41, 15.16], [3.158, 8.494, 17.776], [7.554, 1.871, 16.17], [1.428, 8.17, 19.83], [9.262, 9.494, 15.966], [8.831, 2.099, 12.419], [3.166, 7.135, 20.276], [10.685, 5.54, 16.541], [1.562, -0.091, 16.187], [9.816, 1.907, 15.147], [4.585, 4.81, 12.722], [10.589, -0.012, 14.658], [4.77, 9.689, 18.413]]}, "run_times": ["melt and quench of 2 cells with the learned potential PET-MAD, 64 runs (167 atoms): 2,305 to 6,877 s each on 4 vCPUs (AMD EPYC, Intel Xeon).", "r²SCAN relaxation, 128 runs (167 atoms): 154 to 1,148 s each on 16 vCPUs (AMD EPYC, Intel Xeon).", "HSE06 single point, 4 runs (167 atoms): 559 to 958 s each on 16 vCPUs (AMD EPYC, Intel Xeon)."]}